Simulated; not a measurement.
{"formula": "Nb3Se5Cl7", "space_group": "P2_1/m", "property": "an insulator's quasiparticle gap, as photoemission measures it", "method": {"name": "G₀W₀, starting from the crystal as relaxed in r²SCAN+rVV10", "program": "dft", "settings": {"start": "HSE06"}, "as_run": ["G₀W₀ from HSE06, by the DFT code, on the structure that r²SCAN+rVV10 relaxed in the DFT code, with the screening's full dependence on frequency and without spin–orbit coupling or phonons."], "by_quantity": ["band gap, least direct gap: G₀W₀ from HSE06"], "in_general": "One step of many-body perturbation theory corrects a starting functional's band edges for screened exchange and correlation. Excitons, phonons and spin–orbit coupling, which usually lower absorption edges, are left out. Started from r²SCAN it averaged 0.1 eV above 24 simple solids' measured gaps, and started from HSE06 0.3, scattering by 0.2. From r²SCAN, shallow filled d levels left gaps too narrow, by 1.4 eV in CuCl and 0.5 in ZnO, probably partly because our basis is incomplete. The DFT code calculates the quasiparticle levels. Our own scripts extrapolate them in plane waves and k-points, interpolate the corrections onto the crystal's denser bands, and for heavy atoms may estimate spin–orbit coupling from its effect in r²SCAN."}, "notes": ["G₀W₀ from HSE06, by the DFT code, on the structure that r²SCAN+rVV10 relaxed in the DFT code, with the screening's full dependence on frequency and without spin–orbit coupling or phonons."], "values": {"band_gap_by_G₀W₀_from_HSE06_in_eV": 2.55, "least_direct_gap_by_G₀W₀_from_HSE06_in_eV": 2.58, "excess_of_the_least_direct_gap_over_the_band_gap_by_G₀W₀_from_HSE06_in_eV": 0.03}, "structure": {"cell": {"a": 7.62, "b": 12.661, "c": 8.093, "beta": 106.88}, "sites": [["Nb", "2e", 0.0958, 0.25, 0.018], ["Nb", "4f", 0.4769, 0.1096, 0.4405], ["Se", "2e", 0.0719, 0.25, 0.7322], ["Se", "4f", 0.2112, 0.5298, 0.3728], ["Se", "4f", 0.3131, 0.026, 0.6548], ["Cl", "2e", 0.2103, 0.25, 0.3713], ["Cl", "2e", 0.5547, 0.25, 0.6833], ["Cl", "2e", 0.6754, 0.25, 0.3525], ["Cl", "4f", 0.1078, 0.6171, 0.9613], ["Cl", "4f", 0.3526, 0.1169, 0.0984]], "relaxed_in": "r²SCAN+rVV10", "starting_structure": "a measured one from the Crystallography Open Database"}, "notes_on_the_results": {"notes": ["Band gap by G₀W₀: 2.55 eV, indirect, from the zone-boundary point k = (0.5, 0, −0.5) to the zone-boundary point k = (0, 0, 0.5). The least direct gap is 2.58 eV, at the zone-boundary point k = (0.5, 0, −0.5). Other k-points, in another valley or along a flat band, lie so near an edge in energy that whether the gap is direct is too close to tell. Taken at face value, the valence band is about as high at the zone-boundary point k = (0.5, 0, 0) as at the zone-boundary point k = (0.5, 0, −0.5), and the conduction band is 0.03 eV higher at the zone-boundary point k = (0.5, 0, −0.5) than at the zone-boundary point k = (0, 0, 0.5). In r²SCAN+rVV10 the valence-band top is at the zone-boundary point k = (0.5, 0, 0), where G₀W₀'s band is too near its own top to tell which is higher. Here k is in the reciprocal axes of the conventional cell.", "In HSE06, G₀W₀'s two edge states lie 2.00 eV apart. With bare exact exchange in place of HSE06's exchange and correlation they would lie 8.2 eV apart, so screening takes back 5.7 eV. The quasiparticles' weights Z are 0.78 at the top and 0.76 at the bottom.", "Convergence: 8 k-points, with the screening and the empty bands cut off at 100 eV, give an unconverged 2.51 eV. Extrapolating the mesh, from 4 and 8 points, changes that by −0.02 eV. Extrapolating the basis, by runs with harder PAW files and cutoffs of up to 260 eV on a coarser mesh, from r²SCAN, and by a remainder that is fitted to higher cutoffs in small cells, changes it by +0.05 eV. The numerical error is about ±0.06 eV, mostly from the basis.", "Spin–orbit coupling changes r²SCAN's gap by under 0.02 eV."], "on_the_method": {"caveats": ["The numerical error is about ±0.06 eV, mostly from the basis."], "uncertainty_of_the_calculation": {"band gap": "0.06 eV"}}}, "run_times": {"this_calculation": ["G₀W₀@HSE06 quasiparticle energies with their ground state (30 atoms, 4 k-points, 1,865 bands, 100 eV screening cutoff): 2.2 min on 16 vCPUs (Intel Xeon).", "G₀W₀@HSE06 quasiparticle energies with their ground state (30 atoms, 8 k-points, 1,865 bands, 100 eV screening cutoff): 2.0 min on 60 vCPUs (AMD EPYC).", "G₀W₀@r²SCAN quasiparticle energies with their ground state, 2 runs (30 atoms, 1 k-point): 38 s (1,865 bands, 100 eV screening cutoff) and 59 s (1,993 bands, 105 eV screening cutoff) on 4 vCPUs (AMD EPYC).", "G₀W₀@r²SCAN quasiparticle energies with their ground state (30 atoms, 1 k-point, 3,764 bands, 165 eV screening cutoff): 66 s on 16 vCPUs (AMD EPYC).", "G₀W₀@r²SCAN quasiparticle energies with their ground state (30 atoms, 1 k-point, 7,281 bands, 260 eV screening cutoff): 2.3 min on 60 vCPUs (AMD EPYC).", "r²SCAN+rVV10 single point with band energies (30 atoms, 12 k-points, bands at 2 k-points): 7 s on 16 vCPUs (AMD EPYC).", "r²SCAN single point (30 atoms, 12 k-points): 20 s on 4 vCPUs (AMD EPYC).", "r²SCAN single point (30 atoms, 63 k-points): 11 s on 16 vCPUs (AMD EPYC).", "r²SCAN single point with band energies, 3 runs (30 atoms, 12 k-points): from 10 s (bands at 17 k-points) to 56 s (bands at 70 k-points) on 16 vCPUs, summing to 97 s.", "r²SCAN single point with band energies (30 atoms, 12 k-points, bands at 1 k-point): 17 s on 4 vCPUs (AMD EPYC).", "r²SCAN+SOC single point with band energies (30 atoms, 12 k-points, with a search for the band edges over many further k-points): 2.5 min on 16 vCPUs (Intel Xeon).", "Together these used 6.6 vCPU-hours."]}}